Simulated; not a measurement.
{"step": "CH3CN* → CH2CN* + H*", "face": "Ni(111)", "about": "Part of a network of reactions for the thermal atomic layer deposition of Ni on itself. The slab was cut from the crystal at rev-vdW-DF2's lattice (a = 3.497 Å), and is 6.1 Å thick, with its lowest 50% of atoms held. It's a magnet in rev-vdW-DF2, with up to 0.7 μB on an atom, and the learned potentials that proposed its structures take no spin. In rev-vdW-DF2's tests of this slab with Cl, CO and an adatom, a finer k-mesh than the energies' moved an energy of adsorption by up to 0.01 eV (0.8%), a wider cell (where the site was the same) by 0.007 eV (0.4%), and more held layers by 0.01 eV (0.6%), where the percentages are of those energies' mean size. r²SCAN+rVV10 makes the clean slab a stronger magnet than rev-vdW-DF2 does (0.81 μB an atom against 0.65), and can stand apart on it: counted from CH₄ and H₂, it puts a C atom 0.48 eV higher, against at most 0.13 on the pure metals without spin.", "method": "Plane-wave PAW DFT in our DFT code. rev-vdW-DF2 made the structures and vibrations, from starts that learned potentials proposed, and r²SCAN+rVV10, optB88-vdW and RPBE are single points on those structures. optB88-vdW is close kin to rev-vdW-DF2, so their agreement shows little, and RPBE has no dispersion, so it binds large fragments too weakly. A star marks what is adsorbed. Each fragment is alone in its cell on a clean face, where a film that grows is crowded and rough. Energies are electronic, with no zero-point energy unless they say so. The slab is Ni64, with its lowest 32 atoms held, in a cell of 0.85 nm² by 22.5 Å, with a dipole correction. Its k-mesh is 2×2 shifted for structures and 3×3 shifted for energies, which are extrapolated from a Gaussian smearing of 0.2 eV. Each energy had a search for lower electronic states. rev-vdW-DF2's also tested for a magnet, and the other methods have spin only where it found one. Wavenumbers are with the slab held still, so by the reduced mass the stretch of a bond to one of its atoms is too low, by up to about half where that atom is much the lighter. Reactants and products are each at their lowest found, and apart, from runs that aren't among those timed here. Free molecules and solids were relaxed in rev-vdW-DF2 too, in cells and meshes of their own, and each method has one cutoff for them and the slab. Atoms count as bonded within 1.22 times the sum of their covalent radii plus 0.1 Å, and hollows of different stacking aren't told apart.", "search": "The learned potential PET-MAD began 18 scans and 40 guesses with the bonds half made, and refined the lowest, which it also tried at 24 other places. Another learned potential climbed from 32 copies of the lowest tops. DFT tried 2 of the lowest paths, and a lower one may exist. Moves between sites and conformers are taken to be faster than the step. One calculator jumped between all these structures, which is the likely cause of any warning on its trajectory's energy.", "known_errors": ["Against 15 barriers of small molecules on Ru, Rh, Ir and NiAl, derived from measurements (three are those of functionals that match molecular beams, one of them RPBE), the mean absolute error was 0.41 eV (46% of the mean size) in rev-vdW-DF2, 0.50 (55%) in r²SCAN+rVV10, 0.35 (39%) in optB88-vdW and 0.16 (18%) in RPBE. On average rev-vdW-DF2 put the 7 from the gas 0.56 eV (77%) too low, the 5 splittings on the surface 0.29 eV (31%) too low and the 3 recombinations 0.28 eV (22%) too high. In rev-vdW-DF2, 29 differences between them of over 0.2 eV (0.87 on average) were 58% off, and 86% had the right sign. So rev-vdW-DF2 missed our pass mark (0.2 eV and 25%, with differences under 50% off and 85% right in sign). RPBE met it. Trends between faces are barely tested. No measured case had a halogen, a precursor or a large ligand, or was on Mo or a silicide.", "A random 162 steps were searched again on PET-MAD alone, about three times as hard and from another seed. In rev-vdW-DF2 its top was over 0.1 eV lower (about 14% of a typical barrier) in 24, and that much higher in 11. Only 10 of the lower ones were converged saddles that lead to the products, and those were at most 0.5 eV lower.", "As a test of the program alone, VASP made r²SCAN+rVV10 single points on the same structures for 1099 steps of smaller fragments without spin. Its barriers differed from our DFT code's by a mean 0.004 eV (0.6% of their mean size), and by at most 0.03."], "outcome": "The top is a saddle that was converged on DFT's forces, with a negative curvature along its mode. DFT relaxations from its two sides gave the structures before and after it. Those could stop at 0.05 eV/Å, so either may be a shelf and no true minimum.", "top_above_the_reactants_eV": {"rev-vdW-DF2": 0.94, "r²SCAN+rVV10": 0.99, "optB88-vdW": 1.03, "RPBE": 1.11, "range": "0.17 eV, 17% of their mean size (0.09 eV without RPBE)"}, "top_above_the_free_molecule_eV": {"rev-vdW-DF2": -0.65, "r²SCAN+rVV10": -0.8, "optB88-vdW": -0.43, "RPBE": 0.57, "range": "1.37 eV, 224% of their mean size (0.37 eV without RPBE)", "signs": "differ, but only by RPBE's"}, "reaction_energy_eV": {"rev-vdW-DF2": 0.36, "r²SCAN+rVV10": 0.33, "optB88-vdW": 0.42, "RPBE": 0.54, "range": "0.21 eV, 51% of their mean size (0.09 eV without RPBE)", "signs": "agree"}, "rates": {"about": "By transition-state theory, at kT/h over the highest in free energy of the top and the two sides, with no tunnelling, diffusion or count of equivalent paths. Where two fragments meet, a constant is per site, and is to be multiplied by both coverages. The adsorbate's atoms vibrate harmonically on a rigid slab, with imaginary modes and those under 50 cm⁻¹ raised to that, which understates the entropy of what is loosely bound.", "°C": [200, 300, 400], "forward": {"rev-vdW-DF2_zero_point_change_to_the_top_eV": -0.17, "rev-vdW-DF2_prefactor_over_the_top_at_300_°C_per_s": "4.7e+12", "log10_rate_constant_per_s": {"rev-vdW-DF2": [4.5, 6.0, 7.0], "r²SCAN+rVV10": [4.0, 5.5, 6.7], "optB88-vdW": [3.5, 5.1, 6.3], "RPBE": [2.6, 4.4, 5.7], "range": [1.9, 1.6, 1.3], "range_without_RPBE": [1.0, 0.9, 0.7]}}, "backward": {"rev-vdW-DF2_zero_point_change_to_the_top_eV": -0.02, "rev-vdW-DF2_prefactor_over_the_top_at_300_°C_per_s": "6.6e+12", "log10_rate_constant_per_s": {"rev-vdW-DF2": [6.8, 7.9, 8.7], "r²SCAN+rVV10": [6.0, 7.2, 8.1], "optB88-vdW": [6.4, 7.6, 8.4], "RPBE": [6.9, 7.9, 8.7], "range": [0.9, 0.7, 0.6], "range_without_RPBE": [0.8, 0.7, 0.6]}}, "from_the_gas": {"about": "Of an ideal gas that is trapped at every collision, and then either leaves or takes this step, on 15 sites a nm².", "collisions_per_site_and_s_at_10_Pa": [13000.0, 11000.0, 11000.0], "log10_chance_per_collision": {"rev-vdW-DF2": [0.0, 0.0, 0.0], "r²SCAN+rVV10": [0.0, 0.0, 0.0], "optB88-vdW": [0.0, -0.1, -0.2], "RPBE": [-9.0, -8.0, -7.3], "range": [9.0, 8.0, 7.3], "range_without_RPBE": [0.0, 0.1, 0.2]}}}, "in_rev-vdW-DF2": {"apart": {"CH3CN*": "C to 3 Ni; N to 3 Ni", "CH2CN*": "C to 1 Ni; C to 3 Ni; N to 3 Ni", "H*": "H to 3 Ni"}, "along_the_path": {"before": {"eV_against_the_top_on_the_structures_mesh": -0.94, "parting_C1–H4_Å": 1.1, "bonded": "C to 3 Ni; N to 3 Ni"}, "top": {"eV_against_the_top_on_the_structures_mesh": 0.0, "parting_C1–H4_Å": 1.6, "bonded": "C to 1 Ni; H to 1 Ni; C to 3 Ni; N to 3 Ni"}, "after": {"eV_against_the_top_on_the_structures_mesh": -0.42, "parting_C1–H4_Å": 2.43, "bonded": "C to 1 Ni; H to 3 Ni; C to 3 Ni; N to 3 Ni"}}, "at_the_top": {"bonds_to_the_slab_Å": {"C1–Ni(s)": [2.07], "H4–Ni(s)": [1.55], "C5–Ni(s)": [1.99, 2.0, 2.01], "N6–Ni(s)": [1.91, 2.01, 2.02]}, "own_bonds_Å": {"C1–H2": 1.09, "C1–H3": 1.09, "C1–C5": 1.45, "C5–N6": 1.3}, "bader_charge_e": -0.71, "bader_charges_e": {"C1": -0.05, "H2": 0.07, "H3": 0.07, "H4": -0.04, "C5": 0.29, "N6": -1.05}, "work_function_eV": {"clean": 5.33, "with_it": 4.71}, "d_band_centre_of_the_bonded_atoms_when_clean_eV": -1.46, "moment_of_the_cell_μB": {"clean": 41.45, "with_it": 39.91}, "largest_move_of_a_slab_atom_Å": 0.15, "wavenumbers_cm-1": "1023i 123 158 219 266 329 339 390 541 806 882 1005 1011 1381 1506 1683 2991 3071", "structure_Å": "C1 0.00 0.00 2.20; H2 -0.64 0.69 2.76; H3 0.27 -0.91 2.75; H4 -1.17 -0.68 1.33; C5 1.05 0.61 1.40; N6 2.16 1.27 1.36; Ni(s) -0.30 -0.16 0.15; Ni(s) 2.22 -0.25 0.03; Ni(s) 0.88 2.07 0.03; Ni(s) 3.42 1.99 0.12"}}, "notes": ["No barrier was sought between the gas and its adsorbed state."], "run_times": ["a search for a fragment's poses with the learned potential PET-MAD (70 atoms): 341 s on 16 vCPUs (AMD EPYC).", "a search for a step's saddles with the learned potential PET-MAD (70 atoms): 878 s on 16 vCPUs (Intel Xeon).", "rev-vdW-DF2 search for a saddle and its ends in our DFT code, with the learned potential PET-MAD choosing the steps (70 atoms): 819 s on 16 vCPUs (AMD EPYC).", "rev-vdW-DF2 relaxation of a slab in our DFT code (64 atoms): 78 s on 16 vCPUs (AMD EPYC).", "rev-vdW-DF2 single point on a slab in our DFT code, with a search for lower electronic states, 3 runs (64 to 70 atoms): 145 to 291 s each on 16 vCPUs (AMD EPYC, Intel Xeon).", "r²SCAN+rVV10 single point on a slab in our DFT code, with a search for lower electronic states, 2 runs (64 to 70 atoms): 550 to 1,058 s each on 16 vCPUs (Intel Xeon).", "optB88-vdW single point on a slab in our DFT code, with a search for lower electronic states, 2 runs (64 to 70 atoms): 158 to 563 s each on 16 vCPUs (AMD EPYC, Intel Xeon).", "RPBE single point on a slab in our DFT code, with a search for lower electronic states, 2 runs (64 to 70 atoms): 123 to 316 s each on 16 vCPUs (AMD EPYC, Intel Xeon).", "searches for saddles and their ends with a learned potential, and not DFT (70 atoms): 14 s on one shared H100.", "rev-vdW-DF2 force constants of an adsorbate by finite differences in our DFT code (70 atoms): 1,045 s on 16 vCPUs (Intel Xeon)."]}